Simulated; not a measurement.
{"title": "A matched pair for the selective deposition of Ru: Ru(chd)(CO)₃, with pyridine as the inhibitor, on Ru(0001) and on SiO₂", "precursor": "Ru(chd)(CO)₃ [tricarbonyl(1,3-cyclohexadiene)ruthenium]", "inhibitor": "pyridine", "co-reactant": "H₂ [hydrogen]", "series": ["Selective deposition: each precursor, after pyridine, on two surfaces. The first is bare Ru(0001), and the second is amorphous SiO₂ with 4.1 OH per nm²", "Selective deposition: Ru(chd)(CO)₃ [tricarbonyl(1,3-cyclohexadiene)ruthenium], after each inhibitor, on two surfaces. The first is bare Ru(0001), and the second is amorphous SiO₂ with 4.1 OH per nm²"], "method": "Plane-wave PAW DFT, on periodic slabs. Learned potentials quenched any glass and proposed the poses and paths, and r²SCAN+rVV10 refined the lowest, so it gives the structures, bond lengths and charges. The other functionals' energies are single points on those structures, with hybrids only where the slab has a gap. A lower pose or path may exist, and only a few sorts of first reaction were searched. On a layer those were up to three sorts at what is left of the surface, and one attack on the inhibitor.", "known_errors": "Such calculations failed our test of whether they predict a measured selectivity. A kinetic rule, which we fixed beforehand, turned their energies into a call of growth on one surface, on the other, or with no selectivity. It was right for 22 of 50 published cases (44%), where always saying “no selectivity” is right for 25. Of the 25 selective cases it got 6 and had 3 backwards, and it called 9 of the other 25 selective. Where all the functionals agreed it was right for 19 of 38. On 24 further cases it got 11, as does that same guess. This tests the slabs, the energies and that rule together, and says nothing of any one energy's accuracy. The simpler comparisons of rates that are given here weren't tested themselves, and neither they nor the methods' agreement should be read as a forecast of whether or where a film grows. Each surface is one small, ideal patch, which is taken to stay as it is. A rate is that of the most reactive site that was found, however scarce, so a face with few such sites can seem as reactive as one with many. Steps, grain boundaries, dirt, later reactions, the precursor's decomposition in the gas and the growth of nuclei are left out, so a ratio of first steps' rates isn't a film's selectivity. This method's transition states missed our check against measurements: r²SCAN+rVV10 put 18 of 19, mostly of small molecules on silicon and metals, lower against the gas than experiments do, and was off by 0.38 eV on average (76% of their mean size, or 3.7 decades in a rate at 250 °C), and rev-vdW-DF2 by 0.30 eV (59%). A second check judged r²SCAN+rVV10's mean errors by pass marks that we fixed beforehand. Its measurements are mostly of small molecules, and its desorptions mostly of weakly bound ones, near 200 K. The 55 free-energy barriers to desorption from metals were 22% off, mostly too high, which passes, but is no better than guessing one value for all (rev-vdW-DF2 was 30% off, mostly too low, and misses). Without Au and Ag r²SCAN+rVV10's error is 32%, which would miss. The 31 on bare oxides and graphite were 18% off, which passes (rev-vdW-DF2 was 29% off, and misses). The 20 prefactors of desorption were 1.5 decades off, mostly too high, which only just passes, but is no better than guessing one value for all. The 16 free-energy barriers to a first reaction on metals were 26% off, mostly too low, which misses (rev-vdW-DF2 was 26% off, mostly too low, and misses). The 14 free-energy barriers to a layer's decomposition on metals were 51% off, mostly too high, which misses, and is no better than guessing one value for all (rev-vdW-DF2 was 50% off, and misses). The worst was four times too high, in a perfect layer that left its fragments no free site, and 3 more layers gave no value. The 10 chances that a precursor reacts at a collision were 4.2 decades off, too high in 8, which misses, and is no better than guessing one value for all (rev-vdW-DF2 was 4.0 decades off, too high in 8, and misses). About half of those references are our estimates from the dose that saturates a face, whereas the calculation is for its best site. The 12 chances that H₂ or CH₄ reacts at a collision with a metal were 1.6 decades off, too high in 12, which passes (rev-vdW-DF2 was 1.0 decades off, too high in 10, and passes). The 43 full layers' densities were 27% off, which misses. On metals the outcome was right for 42 of 43 molecules that react on heating, and 18 of 27 that leave whole, which misses. Another 5 of its slowest cases hadn't ended. No rate was checked for a precursor of Mo, Ru or Hf, on a native oxide, or for any precursor on a layer. The SiO₂ slab isn't in its lowest form. The values here count from the slab as it was prepared, unless they say otherwise.", "definitions": "Energies are electronic ones, in eV, with no zero-point term. A binding energy, a top and a reaction energy count from the surface and the molecule apart, and are negative where they lie lower. A reaction's top is its highest saddle, or what stands in for one, and its products may lie higher still. Its barrier is that top above the whole molecule's bound state, as it's given. No barrier was searched between that state and the gas or a path's start, so the desorption barrier is taken as the binding's size. A reaction's values are those of the site where its path was followed, and its product may lie lower at another. A table of the fastest reaction's rates takes each method's own fastest at each temperature. But on a layer each reaction's way in from the gas was followed too, and gives the top where it's the harder step. A layer's loss counts from the intact layer, with any co-reactant apart. It's that of one of the better-held molecules, so a weaker one may go sooner, and the last ones later. A method that has no value for it is given r²SCAN+rVV10's in the fates. Those and the uptakes are a freshly dosed layer's, before any co-reactant. A star marks what is bound to the surface, and ·H a molecule or ligand that has taken up a hydrogen.", "rates": {"about": "Rates are by transition-state theory, from each named method's energies on r²SCAN+rVV10's structures, with a value for each temperature. The spread is the range of the methods' logarithms. rev-vdW-DF2 and optB88-vdW are close kin, so their agreement shows little. Gases are ideal, with their translation, rigid rotation, symmetry number and spin. Calculated vibrations are r²SCAN+rVV10's harmonic ones, of the whole molecule and of the surface's light atoms that it engages. A small imaginary one counts as real, and any under 50 cm⁻¹ is raised to that. Estimated vibrations come from a rule of ours, which turns a gas's rigid motions into soft vibrations and is fitted to calculated ones, so their prefactors are only typical ones. On 919 calculated states, most of them outside that fit, it misses the free energy's thermal part by 12% on average (about 13-fold in a rate at 280 °C), and by far more with bulky ligands, so it's shifted to match a like calculated state where there is one. For a bulky precursor that is bonded or reacting on an insulator's layer, that shift instead comes from fits of ours to how tightly its structure is held, made on about 4,000 calculated states. With each face left out in turn, they miss those states' thermal part by 5% on average (about threefold in a rate at 250 °C). They're less sure in the most crowded states, and at a top that is no saddle. On a conductor's layer the same fits are used, and are less sure, since they were made on insulators. They're corrected there by half of their mean miss on the clean face, for that precursor or else for others. Every site is taken to cover 0.2 nm², to match the calculated one, to ignore its neighbours and to trap each molecule that strikes it while it's empty. Desorption follows from that by detailed balance. “At once” marks a constant over kT/h, about 10¹³ s⁻¹, where this theory fails and no spread is given. A reaction's rate is how fast an unreacted site is converted for good, if that were its only reaction. A product can fall back until its by-product leaves, or until a further step uses it up, which is assumed to take a second. Only the time that a site spends unreacted is counted, so a rate can exceed that step's. A layer's group that leaves as a molecule counts as lost only once it's in the gas. An H atom that splits off an arriving molecule on a metal is assumed not to return. The rate includes the wait for a molecule, so it can't exceed the collisions, and methods that all reach that limit may still differ on the barrier. Tunnelling, other conformers and a weakly bound molecule's free gliding are left out, so the spread isn't the whole error. These are single steps on an ideal face, and not rates of growth.", "celsius": [150, 250, 350], "pressures_Pa": {"precursor": 10, "inhibitor": 100, "co-reactant": 100}}, "surfaces": {"Ru(0001)": {"is": "bare Ru(0001)", "work_function_eV": {"r²SCAN+rVV10": 5.15}}, "SiO₂": {"is": "amorphous SiO₂ with 4.1 OH per nm²", "note": "This is one patch of 1.5 nm² of one glass, whose sites differ from each other and from other patches'. It has strained small rings, and hollows about 5 Å deep.", "slab's_band_edges_from_the_vacuum_eV": {"r²SCAN+rVV10": {"highest_filled": -8.15, "lowest_empty": -1.93}, "HSE06-D3(BJ)": {"highest_filled": -9.09, "lowest_empty": -1.75}}}}, "precursor_on_the_clean_surfaces": {"Ru(0001)": {"cell": "1.01 nm², 64 atoms before the gas, 3×3 k-points and 540 eV", "whole_molecule": {"held_by": "9 bonds between its C and the face's Ru, 3 bonds between its O and the face's Ru and 3 bonds between its Ru and the face's Ru", "shortest_distances_Å": {"its C to the face's Ru": 2.13, "its O to the face's Ru": 2.13, "its Ru to the face's Ru": 2.76}, "its_most_stretched_bond": "C–O, by 9%", "bader_charge_of_the_bound_molecule_e": -1.49, "binding_energy_eV": {"r²SCAN+rVV10": -4.23, "rev-vdW-DF2": -3.58, "optB88-vdW": -3.28, "spread": "0.95 eV (22%)"}, "vibrations": "calculated", "desorption": {"log10_prefactor_per_second_at_250_C": 20.9, "log10_rate_constant_per_second": {"r²SCAN+rVV10": [-29.4, -19.8, -13.3], "rev-vdW-DF2": [-21.7, -13.5, -8.0], "optB88-vdW": [-18.2, -10.7, -5.6], "spread": [11.2, 9.1, 7.7]}}}, "fastest_reaction_by_r²SCAN+rVV10_at_250_C": {"equation": "Ru(chd)(CO)₃ → Ru(chd)(CO)₂* + CO*", "doubts": ["Some of these results are doubtful; see the notes after them."], "sort": "scission of its Ru–CO bond", "lengths_at_its_top_Å": {"Ru–C, parting": 2.95}, "bader_charge_of_the_gas's_atoms_at_its_end_e": -1.12, "reaction_energy_eV": {"r²SCAN+rVV10": -4.79, "rev-vdW-DF2": -4.15, "optB88-vdW": -3.99, "spread": "0.80 eV (17%)"}, "vibrations": "calculated", "log10_prefactor_per_second_at_250_C": 13.0, "notes_on_the_results": {"doubts": ["Its reaction energy is that of a lower form of the product, to which no way was calculated."]}}, "other_reactions": [{"equation": "Ru(chd)(CO)₃ → C₉H₇O₃Ru* + H*, by C–H scission", "doubts": ["Some of these results are doubtful; see the notes after them."], "r²SCAN+rVV10": {"reaction_energy_eV": -3.67}, "notes_on_the_results": {"doubts": ["Another proposed path, which might be lower, came to nothing in DFT."]}}]}, "SiO₂": {"cell": "1.45 nm², 101 atoms before the gas, 1×1 k-points and 540 eV", "whole_molecule": {"held_by": "2 hydrogen bonds between its O and the face's H", "shortest_distances_Å": {"its O to the face's H": 1.79}, "bader_charge_of_the_bound_molecule_e": 0.03, "binding_energy_eV": {"r²SCAN+rVV10": -0.96, "rev-vdW-DF2": -0.81, "optB88-vdW": -1.17, "HSE06-D3(BJ)": -1.04, "ωB97M-V": -0.96, "spread": "0.36 eV (37%)"}, "vibrations": "calculated", "desorption": {"log10_prefactor_per_second_at_250_C": 19.0, "log10_rate_constant_per_second": {"r²SCAN+rVV10": [8.9, 10.8, 12.1], "rev-vdW-DF2": [10.7, 12.3, "at once"], "optB88-vdW": [6.4, 8.8, 10.4], "HSE06-D3(BJ)": [7.9, 10.1, 11.5], "ωB97M-V": [8.9, 10.8, 12.1], "spread": [4.3, 3.5, null]}}}, "fastest_reaction_by_r²SCAN+rVV10_at_250_C": {"equation": "Ru(chd)(CO)₃ → Ru(chd)(CO)₂* + CO", "doubts": ["Some of these results are doubtful; see the notes after them."], "sort": "loss of its CO to the gas", "lengths_at_its_top_Å": {"Ru–C, parting": 3.04, "Ru–O, forming": 2.7}, "reaction_energy_with_the_by_product_in_the_gas_eV": {"r²SCAN+rVV10": 0.91, "rev-vdW-DF2": 0.96, "optB88-vdW": 0.65, "HSE06-D3(BJ)": 0.76, "ωB97M-V": 0.55, "spread": "0.41 eV (45%)"}, "the_same_with_the_product_settled_to_a_lower_form_which_the_rates_do_not_use_eV": {"r²SCAN+rVV10": 0.72, "rev-vdW-DF2": 0.78, "optB88-vdW": 0.41, "HSE06-D3(BJ)": 0.58, "ωB97M-V": 0.39, "spread": "0.39 eV (54%)"}, "desorption_barrier_of_the_by_product_eV": {"r²SCAN+rVV10": 0.13, "rev-vdW-DF2": 0.11, "optB88-vdW": 0.16, "HSE06-D3(BJ)": 0.14, "ωB97M-V": 0.12, "spread": "0.05 eV (38%)"}, "vibrations": "calculated and estimated", "log10_prefactor_per_second_at_250_C": 14.9, "notes_on_the_results": {"doubts": ["Another proposed path, which might be lower, came to nothing in DFT."]}}, "other_reactions": [{"equation": "O–H* + Ru(chd)(CO)₃ → O–Ru(CO)₃(chd·H)*", "doubts": ["Its top is the highest structure on the lowest way through all that DFT's search calculated, and may be no true saddle."], "r²SCAN+rVV10": {"reaction_energy_eV": -0.69}, "notes_on_the_results": {"doubts": ["At 250 °C its product mostly falls back."]}}]}}, "inhibitor_on_the_clean_surfaces": {"Ru(0001)": {"cell": "1.01 nm², 64 atoms before the gas, 3×3 k-points and 510 eV", "whole_molecule": {"held_by": "1 bond between its N and the face's Ru and 4 bonds between its C and the face's Ru", "shortest_distances_Å": {"its N to the face's Ru": 2.08, "its C to the face's Ru": 2.15}, "its_most_stretched_bond": "C–N, by 4%", "bader_charge_of_the_bound_molecule_e": -0.53, "binding_energy_eV": {"r²SCAN+rVV10": -2.79, "rev-vdW-DF2": -2.39, "optB88-vdW": -2.14, "spread": "0.65 eV (23%)"}, "vibrations": "calculated", "desorption": {"log10_prefactor_per_second_at_250_C": 17.9, "log10_rate_constant_per_second": {"r²SCAN+rVV10": [-15.4, -9.0, -4.7], "rev-vdW-DF2": [-10.6, -5.1, -1.4], "optB88-vdW": [-7.6, -2.7, 0.6], "spread": [7.8, 6.3, 5.3]}}}, "fastest_reaction_by_r²SCAN+rVV10_at_250_C": {"equation": "pyridine → C₅H₄N* + H*, by C–H scission", "doubts": ["Some of these results are doubtful; see the notes after them."], "sort": "scission of one of its C–H bonds", "lengths_at_its_top_Å": {"C–H, parting": 1.62}, "bader_charge_of_the_gas's_atoms_at_its_end_e": -0.96, "reaction_energy_eV": {"r²SCAN+rVV10": -2.65, "rev-vdW-DF2": -2.24, "optB88-vdW": -1.93, "spread": "0.72 eV (27%)"}, "vibrations": "calculated", "log10_prefactor_per_second_at_250_C": 12.8, "notes_on_the_results": {"doubts": ["By r²SCAN+rVV10 at 250 °C its H could return within a second, so its rate holds only if that H is carried off."]}}}, "SiO₂": {"cell": "1.45 nm², 101 atoms before the gas, 1×1 k-points and 540 eV", "whole_molecule": {"held_by": "1 hydrogen bond between its N and the face's H", "shortest_distances_Å": {"its N to the face's H": 1.55}, "bader_charge_of_the_bound_molecule_e": 0.1, "binding_energy_eV": {"r²SCAN+rVV10": -1.17, "rev-vdW-DF2": -1.15, "optB88-vdW": -1.32, "HSE06-D3(BJ)": -1.28, "ωB97M-V": -1.12, "spread": "0.20 eV (17%)"}, "vibrations": "calculated", "desorption": {"log10_prefactor_per_second_at_250_C": 16.7, "log10_rate_constant_per_second": {"r²SCAN+rVV10": [3.8, 6.3, 7.9], "rev-vdW-DF2": [4.1, 6.5, 8.1], "optB88-vdW": [2.1, 4.9, 6.8], "HSE06-D3(BJ)": [2.5, 5.3, 7.1], "ωB97M-V": [4.4, 6.7, 8.3], "spread": [2.3, 1.8, 1.5]}}}, "reactions": "None was found, of the sorts that are searched."}}, "inhibitor_layers": {"Ru(0001)": {"form": "a layer of C₅H₄N from pyridine, held by C–Ru and N–Ru bonds (pyridine → C₅H₄N* + ½ H₂)", "molecules_in_the_cell": 8, "molecules_per_nm2": 5.1, "height_Å": 5.2, "bonds_to_the_face": {"N–Ru": {"for_each_molecule": 1.2, "mean_Å": 2.16}, "C–Ru": {"for_each_molecule": 1.4, "mean_Å": 2.13}}, "share_of_the_face_hidden_from_above": 0.98, "widest_opening_from_above_Å": 0.4, "widest_opening_with_one_missing_Å": 1.7, "energy_of_adding_the_first_eV": {"r²SCAN+rVV10": -1.98, "rev-vdW-DF2": -1.7, "optB88-vdW": -1.46, "spread": "0.52 eV (26%)"}}, "SiO₂": {"form": "a layer of whole pyridine molecules (pyridine → pyridine*)", "doubts": ["Some of these results are doubtful; see the notes after them."], "molecules_in_the_cell": 3, "molecules_per_nm2": 2.1, "height_Å": 2.8, "hydrogen_bonds": {"the face's O–H to its N": {"for_each_molecule": 1.0, "mean_Å": 1.63}}, "share_of_the_face_hidden_from_above": 0.55, "widest_opening_from_above_Å": 5.6, "widest_opening_with_one_missing_Å": 5.7, "face's_protons_left_in_the_cell": {"O–H": 6}, "energy_of_adding_the_first_eV": {"r²SCAN+rVV10": -1.17, "rev-vdW-DF2": -1.15, "optB88-vdW": -1.32, "HSE06-D3(BJ)": -1.28, "ωB97M-V": -1.12, "spread": "0.20 eV (17%)"}, "notes_on_the_results": {"doubts": ["By r²SCAN+rVV10 this form wouldn't be taken up in 100 s at 100 Pa and then stay for a second, between 100 and 300 °C, so the layer may not form.", "The layer that we call full hides 55% of the face, not counting the face's own groups, and has an opening 5.6 Å wide. One more molecule can be added, and only our criterion on its energy stops the layer there."]}}}, "precursor_on_a_full_layer": {"Ru(0001)": {"cell": "1.57 nm², with 180 atoms in the slab and its layer, 2×2 k-points and a cutoff of 540 eV", "whole_molecule": {"held_by": "no bond or hydrogen bond, going by distances", "shortest_distances_Å": {"its C to an inhibitor's H": 2.69}, "height_of_its_Ru_above_the_undisturbed_layer's_highest_heavy_atom_Å": 3.9, "bader_charge_of_the_bound_molecule_e": -0.02, "binding_energy_eV": {"r²SCAN+rVV10": -0.36, "rev-vdW-DF2": -0.3, "optB88-vdW": -0.47, "spread": "0.17 eV (47%)"}, "vibrations": "estimated", "desorption": {"log10_rate_constant_per_second": {"r²SCAN+rVV10": ["at once", "at once", "at once"], "rev-vdW-DF2": ["at once", "at once", "at once"], "optB88-vdW": ["at once", "at once", "at once"]}}}}, "SiO₂": "It wasn't calculated, since this layer isn't shown to stay at any of these temperatures, by any of the methods."}, "precursor_on_a_layer_with_one_molecule_missing": {"Ru(0001)": {"cell": "1.57 nm², with 170 atoms in the slab and its layer, 2×2 k-points and a cutoff of 540 eV", "whole_molecule": {"held_by": "no bond or hydrogen bond, going by distances", "shortest_distances_Å": {"its H to an inhibitor's H": 2.18}, "height_of_its_Ru_above_the_undisturbed_layer's_highest_heavy_atom_Å": 3.3, "bader_charge_of_the_bound_molecule_e": -0.03, "binding_energy_eV": {"r²SCAN+rVV10": -0.46, "rev-vdW-DF2": -0.34, "optB88-vdW": -0.56, "spread": "0.22 eV (48%)"}, "vibrations": "estimated", "desorption": {"log10_rate_constant_per_second": {"r²SCAN+rVV10": ["at once", "at once", "at once"], "rev-vdW-DF2": ["at once", "at once", "at once"], "optB88-vdW": [12.7, "at once", "at once"]}}}, "fastest_reaction_by_r²SCAN+rVV10_at_250_C": {"equation": "Ru(chd)(CO)₃ → C₉H₇O₃Ru* + H*, by C–H scission", "doubts": ["Some of these results are doubtful; see the notes after them."], "sort": "scission of one of its C–H bonds", "lengths_at_its_top_Å": {"C–H, parting": 1.81}, "reaction_energy_eV": {"r²SCAN+rVV10": 0.5, "rev-vdW-DF2": 0.53, "optB88-vdW": 0.35, "spread": "0.18 eV (36%)"}, "vibrations": "estimated", "log10_prefactor_per_second_at_250_C": 12.0, "notes_on_the_results": {"doubts": ["By r²SCAN+rVV10 at 250 °C its H could return within a second, so its rate holds only if that H is carried off.", "Its product has a RuC₉H₇O₃ with no bond to the face or the layer. Whether that would stay wasn't calculated.", "The search met a form of the layer that lies 0.22 eV below the one that it was given, and its energies count from that.", "The search moved inhibitors by up to 2.0 Å across the face, and the energies include that. No barrier to those moves was calculated, so the layer may block more than this shows."]}}, "notes_on_the_results": {"doubts": ["The search met a form of the layer that lies 0.22 eV below the one that it was given, and its energies count from that."]}}, "SiO₂": "It wasn't calculated, since this layer isn't shown to stay at any of these temperatures, by any of the methods."}, "comparison": {"about": "These are calculated steps on ideal slabs, and no forecast of whether or where a film grows, even where the methods agree. A rule that we built on such steps called 22 of 50 published cases of selective deposition rightly (44%), where always saying “no selectivity” gets 25. What follows comes from the same states as the rates above. The precursor's uptake is how often an empty site gains it for at least a second. Where the bound molecule stays that long, every collision is assumed to count, less any that a calculated saddle before that state turns back. Otherwise it's the collisions times the chance of its likeliest reaction that leaves its central atom there. It has a range where a product can fall back or carry that atom off, or where the whole molecule, if it ignored its neighbours, would fill most sites but leaves within a second, as the further step that uses that state up takes a second or no time. Where r²SCAN+rVV10 has a by-product leave within that second, its calculated exit is the further step, and gives no range. By our own criterion the inhibitor stays where a lone molecule takes the layer's form within 100 s at 100 Pa, and then can't return to the gas within a second. A form that loses an H to a metal, or an acidic one to a bare metallic nitride's N or a metal's adsorbed O (whose hop to the metal is assumed), stays instead unless it's over 0.2 eV uphill in free energy, with that H adsorbed or gone as H₂ at 0.1 Pa, and always where we lack the H's energy. The layer is then taken to be complete, unless heat removes one of its molecules, or takes one over the top of a scission on a metal (other than a β hydrogen's), within a second, which may only thin it, and the precursor then has no rate. Nor has it where a form that wouldn't last crosses such a top, or loses one of two fragments other than H, sooner than it returns to the gas. Otherwise, where no form stays the surface is taken to be clean, though a few molecules may still break there, and where only another form does, whose layer wasn't calculated, the precursor has no rate. A layer is full by our own cut-off on what a further molecule gains, and a missing molecule's site is as it was before the inhibitor came. Further bonds, cross-links and reactions of a molecule's leftover ligands are left out, and only a few sorts of loss were searched. A form that has given off a by-product is assumed not to return, though on a hydroxylated oxide it might, by taking a neighbouring OH's proton.", "the_inhibitor's_fate": {"Ru(0001)": {"note": "These leave out its decomposition, which has no calculated rate.", "r²SCAN+rVV10": ["stays unless it decomposes", "stays unless it decomposes", "stays unless it decomposes"], "rev-vdW-DF2": ["stays unless it decomposes", "stays unless it decomposes", "stays unless it decomposes"], "optB88-vdW": ["stays unless it decomposes", "stays unless it decomposes", "stays unless it decomposes"]}, "SiO₂": {"r²SCAN+rVV10": ["doesn't stay", "doesn't stay", "doesn't stay"], "rev-vdW-DF2": ["doesn't stay", "doesn't stay", "doesn't stay"], "optB88-vdW": ["doesn't stay", "doesn't stay", "doesn't stay"], "HSE06-D3(BJ)": ["doesn't stay", "doesn't stay", "doesn't stay"], "ωB97M-V": ["doesn't stay", "doesn't stay", "doesn't stay"]}}, "log10_of_the_precursor's_uptake_on_Ru(0001)_over_that_on_SiO₂": {"without the inhibitor": {"r²SCAN+rVV10": ["4.6 to 12.4", "4.8 to 13.5", "4.9 to 12.0"], "rev-vdW-DF2": ["5.1 to 14.5", "5.2 to 14.6", "5.3 to 12.9"], "optB88-vdW": ["1.5 to 10.0", "2.3 to 10.7", "2.8 to 9.7"], "spread": [4.5, 3.9, 3.2]}}, "at_250_C": {"the inhibitor": "By r²SCAN+rVV10, on Ru(0001) the inhibitor stays unless it decomposes, and on SiO₂ it doesn't stay. On Ru(0001) no rate is given for the layer's loss by heat or H₂. The film's own surface is like Ru(0001), so in this model further doses of the inhibitor would fare on the film as they do there.", "without the inhibitor": "By r²SCAN+rVV10, on Ru(0001) the precursor binds by 4.2 eV and stays, and is assumed to be taken up at every collision, which is an upper limit, as any barrier on its way in is left out. On SiO₂ the precursor is taken up by reacting (Ru(chd)(CO)₃ → Ru(chd)(CO)₂* + CO), at about 10^-9 s⁻¹, or at very roughly 10^-1 s⁻¹ if the product of another path (O–H* + Ru(chd)(CO)₃ → O–Ru(CO)₃(chd·H)*), which can fall back, is used up at once. On SiO₂ that reaction may have an easier way than the one that is given, so the rate may be too low. Its calculated uptake is at least tenfold faster on Ru(0001) by all 3 methods."}}, "run_times": {"about": "Measured hours of all the calculations that this pair draws on, most of which other records share. A card is a GPU.", "programs": ["dft", "dft", "PET-MAD-S 1.6.0", "dft-python", "simple-dftd3 1.7"], "r²SCAN+rVV10": {"core_hours": 1354.29}, "rev-vdW-DF2": {"core_hours": 209.38}, "optB88-vdW": {"core_hours": 208.95}, "HSE06-D3(BJ)": {"core_hours": 0.93, "card_hours": 0.09}, "ωB97M-V": {"core_hours": 9.43, "card_hours": 0.18}, "searches, and other runs": {"core_hours": 468.41, "card_hours": 0.21}}}